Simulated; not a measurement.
{"formula": "Rb2Hg2UI6", "space_group": "C2/m", "property": "altermagnetism and spin splitting", "method": {"name": "r²SCAN+rVV10", "program": "dft", "known_error": "Its classing of a given order agreed with a second analysis for all 137 antiferromagnets in our tests, so it is as sure as the calculated order and structure."}, "notes": ["The values leave out spin–orbit coupling.", "The remaining notes are on the crystal's structure and ground state.", "A partly filled 5f shell has several states in r²SCAN, and a calculation can end in one that is up to 0.1 eV per atom above the lowest, with another gap and another ranking of the magnetic orders.", "The moments on uranium are the spins alone, without the orbital moment, which opposes the spin and is usually as large or larger. The real moments on uranium, and their order, may be quite different, or they may vanish.", "r²SCAN puts the filled 5f levels of uranium too high and the empty ones too low, so the real gap may be much wider than r²SCAN's, as it was by 1.5 to 2 eV in our tests of three dioxides.", "With spin–orbit coupling a gap in r²SCAN+rVV10 is usually too narrow, so it needn't be nearer the real one than the gap without.", "r²SCAN+rVV10 can choose the wrong magnetic order, or give one to a crystal that really has none."], "caution": "The crystal's structure or ground state is in some doubt; see the notes after the results.", "structure": {"cell": {"a": 8.295, "b": 16.432, "c": 8.256, "beta": 118.25}, "sites": [["Rb", "4g", 0, 0.3201, 0], ["Hg", "4h", 0, 0.1861, 0.5], ["U", "2a", 0, 0, 0], ["I", "4i", 0.2053, 0, 0.7793], ["I", "8j", 0.2525, 0.1295, 0.2509]], "relaxed_in": "r²SCAN+rVV10", "starting_structure": "a calculated one from the Alexandria database"}, "values": {"is_altermagnet": false, "largest_spin_moment_within_a_sphere_μB": 2.11}, "ground_state": {"method": "r²SCAN+rVV10", "program": "dft", "energy_above_hull_meV_per_atom": 114, "magnetic_order": "antiferromagnetic"}, "notes_on_the_results": {"notes": ["In the calculated order, spins are parallel out to 8.49 Å, and opposed in all of the U–U pairs at 9.20 Å and in all at 10.97 Å. The real crystal's pattern can be another.", "It isn't an altermagnet, since a translation takes one spin's atoms to the other's, which makes the two spins' bands the same at every k-point. None of the orders that were searched is one.", "The remaining notes are on the crystal's structure and ground state.", "The crystal's relaxation moved far from the starting structure.", "The crystal's strongest bonds, judged by their lengths, formed layers before its relaxation, and now form a three-dimensional network.", "The spins lie 8.3 Å or more apart and hardly couple, so they would be paramagnetic at all but the lowest temperatures.", "The ground state's band edges weren't searched for again with spin–orbit coupling, so its gap with that may be too wide."]}}